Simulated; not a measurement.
{"formula": "C10H18CaO5", "space_group": "P-1", "property": "electric field gradients and quadrupole couplings", "method": {"name": "r²SCAN+rVV10", "program": "dft", "known_error": "In our tests on 74 crystals, 83 quadrupole couplings of various elements lay typically 10% from the measured ones, and within 25% four times in five, though small ones can be far off."}, "notes": ["The gradients are for atoms at rest. Vzz is the tensor's principal value of largest size. A coupling is the size of eQVzz/h, for the isotope's tabulated quadrupole moment Q (Stone, IAEA, INDC(NDS)-0833, 2021). A site's number counts its element's sites in the structure's order.", "Our tests had no ²H. Where water or a CH₃, NH₃ or NH₄ group turns, a measured coupling is an average, and can be far smaller.", "The remaining notes are on the crystal's structure and ground state.", "The gap in r²SCAN+rVV10 is typically 20 to 30% too narrow, by our tests."], "caution": "Some of these results are doubtful; see the notes after them.", "values": {"sites": {"Ca": {"Vzz_1e21_V_per_m2": -2.05, "asymmetry": 0.99, "isotope": "43Ca", "quadrupole_coupling_size_MHz": 2.02, "highest_NQR_line_MHz": 0.387}, "H1": {"Vzz_1e21_V_per_m2": 2.72, "asymmetry": 0.03, "isotope": "2H", "quadrupole_coupling_size_MHz": 0.188, "highest_NQR_line_MHz": 0.142}, "H2": {"Vzz_1e21_V_per_m2": 2.71, "asymmetry": 0.02, "isotope": "2H", "quadrupole_coupling_size_MHz": 0.187, "highest_NQR_line_MHz": 0.142}, "H3": {"Vzz_1e21_V_per_m2": 2.71, "asymmetry": 0.02, "isotope": "2H", "quadrupole_coupling_size_MHz": 0.187, "highest_NQR_line_MHz": 0.142}, "H4": {"Vzz_1e21_V_per_m2": 2.72, "asymmetry": 0.06, "isotope": "2H", "quadrupole_coupling_size_MHz": 0.188, "highest_NQR_line_MHz": 0.144}, "H5": {"Vzz_1e21_V_per_m2": 2.72, "asymmetry": 0.02, "isotope": "2H", "quadrupole_coupling_size_MHz": 0.188, "highest_NQR_line_MHz": 0.142}, "H6": {"Vzz_1e21_V_per_m2": 2.73, "asymmetry": 0.02, "isotope": "2H", "quadrupole_coupling_size_MHz": 0.189, "highest_NQR_line_MHz": 0.142}, "H7": {"Vzz_1e21_V_per_m2": 2.72, "asymmetry": 0.02, "isotope": "2H", "quadrupole_coupling_size_MHz": 0.188, "highest_NQR_line_MHz": 0.142}, "H8": {"Vzz_1e21_V_per_m2": 2.72, "asymmetry": 0.03, "isotope": "2H", "quadrupole_coupling_size_MHz": 0.188, "highest_NQR_line_MHz": 0.142}, "H9": {"Vzz_1e21_V_per_m2": 2.76, "asymmetry": 0.03, "isotope": "2H", "quadrupole_coupling_size_MHz": 0.191, "highest_NQR_line_MHz": 0.144}, "H10": {"Vzz_1e21_V_per_m2": 2.72, "asymmetry": 0.02, "isotope": "2H", "quadrupole_coupling_size_MHz": 0.188, "highest_NQR_line_MHz": 0.142}, "H11": {"Vzz_1e21_V_per_m2": 2.74, "asymmetry": 0.02, "isotope": "2H", "quadrupole_coupling_size_MHz": 0.19, "highest_NQR_line_MHz": 0.143}, "H12": {"Vzz_1e21_V_per_m2": 2.72, "asymmetry": 0.02, "isotope": "2H", "quadrupole_coupling_size_MHz": 0.188, "highest_NQR_line_MHz": 0.142}, "H13": {"Vzz_1e21_V_per_m2": 2.73, "asymmetry": 0.02, "isotope": "2H", "quadrupole_coupling_size_MHz": 0.189, "highest_NQR_line_MHz": 0.142}, "H14": {"Vzz_1e21_V_per_m2": 3.73, "asymmetry": 0.1, "isotope": "2H", "quadrupole_coupling_size_MHz": 0.258, "highest_NQR_line_MHz": 0.2}, "H15": {"Vzz_1e21_V_per_m2": 2.75, "asymmetry": 0.02, "isotope": "2H", "quadrupole_coupling_size_MHz": 0.19, "highest_NQR_line_MHz": 0.144}, "H16": {"Vzz_1e21_V_per_m2": 2.71, "asymmetry": 0.02, "isotope": "2H", "quadrupole_coupling_size_MHz": 0.187, "highest_NQR_line_MHz": 0.142}, "H17": {"Vzz_1e21_V_per_m2": 2.71, "asymmetry": 0.02, "isotope": "2H", "quadrupole_coupling_size_MHz": 0.188, "highest_NQR_line_MHz": 0.142}, "H18": {"Vzz_1e21_V_per_m2": 3.25, "asymmetry": 0.13, "isotope": "2H", "quadrupole_coupling_size_MHz": 0.224, "highest_NQR_line_MHz": 0.175}, "C1": {"Vzz_1e21_V_per_m2": 4.24, "asymmetry": 0.44}, "C2": {"Vzz_1e21_V_per_m2": -0.25, "asymmetry": 0.2}, "C3": {"Vzz_1e21_V_per_m2": -0.73, "asymmetry": 0.75}, "C4": {"Vzz_1e21_V_per_m2": -0.29, "asymmetry": 0.15}, "C5": {"Vzz_1e21_V_per_m2": 0.33, "asymmetry": 0.83}, "C6": {"Vzz_1e21_V_per_m2": -0.64, "asymmetry": 0.69}, "C7": {"Vzz_1e21_V_per_m2": -0.28, "asymmetry": 0.2}, "C8": {"Vzz_1e21_V_per_m2": -0.49, "asymmetry": 0.84}, "C9": {"Vzz_1e21_V_per_m2": -0.28, "asymmetry": 0.29}, "C10": {"Vzz_1e21_V_per_m2": 4.14, "asymmetry": 0.43}, "O1": {"Vzz_1e21_V_per_m2": -12.1, "asymmetry": 0.66, "Vzz_axis": "at 89° to its shortest bond (to C)", "isotope": "17O", "quadrupole_coupling_size_MHz": 7.51, "highest_NQR_line_MHz": 2.1}, "O2": {"Vzz_1e21_V_per_m2": -12.4, "asymmetry": 0.63, "Vzz_axis": "at 89° to its shortest bond (to C)", "isotope": "17O", "quadrupole_coupling_size_MHz": 7.67, "highest_NQR_line_MHz": 2.16}, "O3": {"Vzz_1e21_V_per_m2": -11.6, "asymmetry": 0.85, "Vzz_axis": "at 89° to its shortest bond (to C)", "isotope": "17O", "quadrupole_coupling_size_MHz": 7.16, "highest_NQR_line_MHz": 1.94}, "O4": {"Vzz_1e21_V_per_m2": -13.3, "asymmetry": 0.85, "Vzz_axis": "at 87° to the line to its nearest atom, an H", "isotope": "17O", "quadrupole_coupling_size_MHz": 8.26, "highest_NQR_line_MHz": 2.24}, "O5": {"Vzz_1e21_V_per_m2": -13.7, "asymmetry": 0.37, "Vzz_axis": "along c", "isotope": "17O", "quadrupole_coupling_size_MHz": 8.5, "highest_NQR_line_MHz": 2.49}}}, "structure": {"cell": {"a": 5.872, "b": 6.712, "c": 15.573, "alpha": 71.84, "beta": 85.34, "gamma": 81.05}, "sites": [["Ca", "2i", 0.0998, 0.2734, 0.4488], ["H", "2i", -0.0437, 0.858, 0.2069], ["H", "2i", 0.0324, 0.759, 0.8929], ["H", "2i", -0.0077, 0.8116, 0.049], ["H", "2i", 0.0743, 0.7113, 0.7356], ["H", "2i", 0.2036, 0.5154, 0.9378], ["H", "2i", 0.1394, 0.618, 0.2493], ["H", "2i", 0.166, 0.569, 0.0937], ["H", "2i", 0.2379, 0.4653, 0.7813], ["H", "2i", 0.2368, 1.0496, 0.2554], ["H", "2i", 0.3165, 0.9425, 0.9411], ["H", "2i", 0.3617, 0.8879, 0.7862], ["H", "2i", 0.2743, 0.9981, 0.0963], ["H", "2i", 0.4206, 0.8096, 0.2929], ["H", "2i", 0.3688, 0.374, 0.5691], ["H", "2i", 0.5297, 0.643, 0.8305], ["H", "2i", 0.4885, 0.699, 0.9856], ["H", "2i", 0.4511, 0.7565, 0.1393], ["H", "2i", 0.4681, 0.7042, 0.5014], ["C", "2i", 0.1226, 0.8265, 0.3753], ["C", "2i", 0.2116, 0.6851, 0.9064], ["C", "2i", 0.1375, 0.7883, 0.218], ["C", "2i", 0.172, 0.7388, 0.062], ["C", "2i", 0.2511, 0.6345, 0.7513], ["C", "2i", 0.2391, 0.8785, 0.2827], ["C", "2i", 0.309, 0.7728, 0.9726], ["C", "2i", 0.3515, 0.7189, 0.8176], ["C", "2i", 0.2704, 0.8278, 0.1275], ["C", "2i", 0.3881, 0.6575, 0.6628], ["O", "2i", 0.0906, 0.6378, 0.4158], ["O", "2i", 0.0587, 0.9705, 0.4121], ["O", "2i", 0.2865, 0.6279, 0.5988], ["O", "2i", 0.4053, 0.2572, 0.5434], ["O", "2i", 0.4103, 0.3017, 0.3436]], "relaxed_in": "r²SCAN+rVV10", "starting_structure": "a measured one from the Crystallography Open Database"}, "ground_state": {"method": "r²SCAN+rVV10", "program": "dft", "energy_above_hull_meV_per_atom": 56, "magnetic_order": "none"}, "notes_on_the_results": {"notes": ["By Löwdin's projections, O2's p orbital along the axis of Vzz holds 1.82 electrons, and the two across it 1.52 each on average; O4's p orbital along the axis of Vzz holds 1.92 electrons, and the two across it 1.57 each on average; O5's p orbital along the axis of Vzz holds 1.83 electrons, and the two across it 1.50 each on average. These counts move charge from anions to cations, so they compare only between sites with like neighbours, and to about 0.03 electron. In our tests such counts followed large changes of a gradient, but not always those of about 10%.", "Where the asymmetry is near 1, Vzz's sign and axis say little.", "The remaining notes are on the crystal's structure and ground state.", "The crystal's relaxation moved far from the starting structure.", "Its volume ends 7% smaller than in the measured structure from which it began."]}, "run_times": {"this_property": ["r²SCAN+rVV10 single point with electric field gradients (68 atoms, 72 k-points): 24 s on 16 vCPUs (AMD EPYC).", "r²SCAN+rVV10 single point (68 atoms, 72 k-points): 40 s on 16 vCPUs (AMD EPYC).", "Together these used 17 vCPU-minutes."]}}